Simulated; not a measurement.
{"formula": "Ca2MgGa4Al3", "space_group": "P-4m2", "property": "relaxed structure and formation energy", "method": {"name": "r²SCAN", "program": "dft", "known_error": "On alloys and other crystals with few anions or none in our tests, it missed measured formation enthalpies by 0.05 eV per atom and volumes by 1.5% on average. Its competing phases and elements may have used any of our builds. Put on one zero, their energies agreed within 0.13 meV per atom in nine of ten, but about one magnetic run in fifty ended in another state."}, "notes": ["A learned potential took the relaxation's first steps, and DFT finished it. No distortion of lower symmetry was looked for, except any that an order of spins or orbitals brings, so the crystal may be unstable against one.", "The hull is built from a list of measured and predicted phases of these elements, in the same method. Most of those were relaxed by a learned potential and then loosely by DFT, which in a few left the potential's cell as it was.", "The states at the Fermi level are averaged over about 0.1 eV.", "A label such as Ga1 counts that element's sites, in the structure's order.", "The formation energy is relative to fcc Ca, hcp Mg, α-Ga and fcc Al.", "Our list of phases has no other structure of this formula, so none was compared."], "structure": {"cell": {"a": 4.318, "c": 11.052}, "sites": [["Ca", "2g", 0, 0.5, 0.2599], ["Mg", "1a", 0, 0, 0], ["Ga", "1c", 0.5, 0.5, 0.5], ["Ga", "1d", 0, 0, 0.5], ["Ga", "2g", 0, 0.5, 0.8572], ["Al", "1b", 0.5, 0.5, 0], ["Al", "2g", 0, 0.5, 0.6329]], "relaxed_in": "r²SCAN", "before_relaxation": {"source": "a calculated one from the Alexandria database", "space_group": "P-4m2", "cell": {"a": 4.337, "c": 11.174}, "sites": [["Ca", "2g", 0, 0.5, 0.2565], ["Mg", "1a", 0, 0, 0], ["Ga", "1c", 0.5, 0.5, 0.5], ["Ga", "1d", 0, 0, 0.5], ["Ga", "2g", 0, 0.5, 0.8574], ["Al", "1b", 0.5, 0.5, 0], ["Al", "2g", 0, 0.5, 0.634]]}}, "values": {"formation_energy_eV_per_atom": -0.378, "energy_above_hull_meV_per_atom": 35, "cohesive_energy_eV_per_atom": 3.18, "band_gap_eV": 0.0, "states_at_fermi_level_per_eV_per_atom": 0.19, "unenhanced_sommerfeld_coefficient_mJ_per_K2_per_mol_of_atoms": 0.46, "density_g_per_cm3": 3.74, "volume_Å3_per_atom": 20.61, "magnetic_order": "none", "dimensions_of_bonding": 3, "is_polar": false, "nearest_neighbours_Å": {"Ga–Al": 2.48, "Mg–Ga": 2.67, "Ca–Al": 3.28}, "neighbours": {"Ca": "6 Al (4 at 3.28 and 2 at 3.59 Å), 8 Ga (4 at 3.32 and 4 at 3.42 Å) and 2 Mg at 3.59 Å", "Mg": "4 Ga at 2.67 Å, 4 Al at 3.05 Å and 4 Ca at 3.59 Å [distorted cuboctahedron]", "Ga1 and Ga2": "4 Al at 2.61 Å, 4 Ga at 3.05 Å and 4 Ca at 3.42 Å [distorted cuboctahedron]", "Ga3": "3 Al (1 at 2.48 and 2 at 2.67 Å), 2 Mg at 2.67 Å and 4 Ca at 3.32 Å", "Al1": "4 Ga at 2.67 Å, 4 Mg at 3.05 Å and 4 Ca at 3.59 Å [distorted cuboctahedron]", "Al2": "5 Ga (1 at 2.48 and 4 at 2.61 Å) and 4 Ca at 3.28 Å"}, "lowest_mixture_of_other_formulas": [{"formula": "CaGa2Al2", "space_group": "I4/mmm", "share_of_atoms": 0.5, "formation_energy_eV_per_atom": -0.405, "structure_is_from": "the Materials Project"}, {"formula": "CaMgGa2Al", "space_group": "I-4m2", "share_of_atoms": 0.5, "formation_energy_eV_per_atom": -0.421, "structure_is_from": "OQMD"}], "energy_above_that_mixture_meV_per_atom": 35}, "notes_on_the_results": {"notes": ["No moments survive from a start with parallel spins."]}, "run_times": {"relaxation_and_ground_state": ["The learned potential PET-MAD, first guess at the structure, which DFT may not use (10 atoms): 14 s on 4 vCPUs (AMD EPYC).", "r²SCAN single point, 4 runs (10 atoms): from 10 s (144 k-points, light settings) to 20 s (432 k-points) on 4 vCPUs (AMD EPYC), summing to 66 s.", "r²SCAN relaxation (10 atoms, 196 k-points, 6 steps): 19 s on 16 vCPUs (AMD EPYC).", "r²SCAN single point with band energies (10 atoms, 256 k-points, bands at 121 k-points): 13 s on 16 vCPUs (AMD EPYC).", "Together these used 14 vCPU-minutes."]}}